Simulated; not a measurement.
{"formula": "Rh3Sn2", "space_group": "P-3m1", "property": "Mössbauer parameters", "of": {"nucleus": "119Sn"}, "method": {"name": "r²SCAN", "program": "dft", "known_error": "In our tests its isomer shifts missed 27 measured ones by 0.12 mm/s on average, and its splittings were typically a quarter off, and too large for tin(II)."}, "notes": ["The parameters are for atoms at rest. Velocities are for the γ ray of 23.87 keV. The splitting has the sign of eQVzz, for the excited level's tabulated quadrupole moment Q of −132 mb (Stone, IAEA, INDC(NDS)-0833, 2021).", "The isomer shift is against CaSnO₃ or SnO₂, from the density at the nucleus by a straight line that is fitted to the measured shifts of 27 sites. How well it ranks similar crystals hasn't been tested.", "Spin–orbit coupling is left out, which can move the gradients at and beside Sn. In our tests it moved some heavy elements' by next to nothing, and Bi's in Bi₂Se₃ by over half."], "values": {"sites": {"Sn": {"isomer_shift_mm_per_s": 1.49, "quadrupole_splitting_mm_per_s": -0.47, "Vzz_1e21_V_per_m2": 5.63, "asymmetry": 0, "Vzz_axis": "along c (towards a neighbouring Rh)"}}}, "structure": {"cell": {"a": 4.359, "c": 5.409}, "sites": [["Rh", "1a", 0, 0, 0], ["Rh", "2d", "1/3", "2/3", 0.3178], ["Sn", "2d", "1/3", "2/3", 0.7995]], "relaxed_in": "r²SCAN", "starting_structure": "a calculated one from the Open Quantum Materials Database"}, "ground_state": {"method": "r²SCAN", "program": "dft", "energy_above_hull_meV_per_atom": 72, "magnetic_order": "none"}, "notes_on_the_results": {"notes": ["By Löwdin's projections, Sn's valence shell holds 1.31 s and 2.60 p electrons, of which the p orbital along the axis of Vzz holds 0.84 electrons, and the two across it 0.88 each on average. These counts move charge from anions to cations, so they compare only between sites with like neighbours, and to about 0.03 electron. In our tests an imbalance of under 0.2 electron followed the gradient poorly. In a few test crystals an s electron was worth about +3.6 mm/s of shift, and a p electron −0.4."]}, "run_times": {"this_property": ["r²SCAN single point with electric field gradients (5 atoms, 4,500 k-points): 7 s on 16 vCPUs (AMD EPYC).", "r²SCAN single point with electric field gradients (5 atoms, 2,304 k-points): 24 s on 4 vCPUs (Intel Xeon).", "r²SCAN single point (5 atoms, 972 k-points): 18 s on 4 vCPUs (Intel Xeon).", "Together these used 4.7 vCPU-minutes."]}}